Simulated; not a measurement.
{"formula": "Sr2CaCu", "space_group": "Cmcm", "property": "Bader charges", "method": {"name": "r²SCAN, with Bader's analysis of the density", "program": "our DFT code", "known_error": "In our tests on over 100 crystals, our DFT code's and VASP's mean charges of an element differed by 0.01 e in the median, and by about 0.3 e at most, in perchlorates, where our DFT code's match a calculation with all the electrons."}, "notes": ["A Bader charge is not an oxidation state: in a salt it's usually smaller, and in an alloy it also counts how the atoms share the space.", "Our own script averages the atoms' charges, and gives any maximum of the density on a bond between two like atoms of a non-metal or metalloid to those atoms.", "Electrons between the atoms, as in an electride, count as an atom's unless the density has a maximum there."], "caution": "The crystal's structure or ground state is in some doubt; see the notes after the results.", "structure": {"cell": {"a": 4.138, "b": 13.882, "c": 10.686}, "sites": [["Sr", "8f", 0, 0.1404, 0.0711], ["Ca", "4c", 0, 0.4073, 0.25], ["Cu", "4c", 0, 0.7553, 0.25]], "relaxed_in": "r²SCAN", "starting_structure": "a calculated one from the Alexandria database"}, "values": {"mean_charges_e": {"Sr": 0.97, "Ca": 0.47, "Cu": -2.42}, "mean_basin_volumes_Å3": {"Sr": 30.6, "Ca": 37.4, "Cu": 54.8}}, "ground_state": {"method": "r²SCAN", "program": "our DFT code", "energy_above_hull_meV_per_atom": 71, "magnetic_order": "none"}, "notes_on_the_results": {"notes": ["The remaining notes are on the crystal's structure and ground state.", "No moments are counted, by the atomic spheres and the net moment, but the run that gives the ground state's energy is spin-polarised, which the real crystal may not be. Its spin density's absolute value adds up to 0.22 μB per atom. Other results here may be for a state without spin."]}, "run_times": {"this_property": ["Our DFT code, r²SCAN single point with Bader charges (8 atoms, 288 k-points, spin-polarised): 6.9 min on 16 vCPUs (AMD EPYC)."]}}